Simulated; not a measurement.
{"formula": "Ba2AuInO4", "space_group": "P4/mmm", "property": "Seebeck coefficient against doping and temperature", "of": {"carriers": "electrons"}, "method": {"name": "Boltzmann equation at a constant relaxation time, on HSE06's bands with spin–orbit coupling", "program": "The DFT code and BoltzTraP2 26.3.1", "known_error": "In our only tests with gaps over 1 eV in r²SCAN, on three oxides and TiCoSb, whose gaps reach 2.2 eV, it fell short of all 14 measured coefficients, typically by a third. Our tests had bands that were fitted to HSE06's levels at fewer k-points. Our checks add no k-points between the lines that a note describes, so a value can occasionally be off by several times what they show, above all where many bands cross near an edge, as in a supercell."}, "notes": ["Each mass is that of one parabolic band with as many electrons and the same conductivity or Seebeck coefficient.", "The values without an axis are for grains of all orientations side by side.", "While one sign of carrier conducts, the coefficient depends on how the relaxation time changes with energy, and not on its length. The second set of values has scattering in proportion to the density of states, which in doped crystals missed measurements by more, nearly always falling short, and sometimes had the wrong sign.", "The highest power factor is sought among the dopings of 10¹⁷ to 10²¹ per cm³ that give the coefficient the carriers' own sign, and leave the Fermi level within 0.5 eV of the gap.", "Doping only moves the Fermi level in the static crystal's bands, which is crude at 10²¹ per cm³. Phonon drag and polarons are left out, and whether the crystal can be so doped or so heated isn't calculated.", "The remaining notes are on the crystal's structure and ground state.", "The gap of an oxide of Zn, Cd, In or tetravalent Sn in r²SCAN is often half the real one."], "structure": {"cell": {"a": 4.158, "c": 8.535}, "sites": [["Ba", "2g", 0, 0, 0.2753], ["Au", "1c", 0.5, 0.5, 0], ["In", "1d", 0.5, 0.5, 0.5], ["O", "2e", 0, 0.5, 0.5], ["O", "2h", 0.5, 0.5, 0.2343]], "relaxed_in": "r²SCAN", "starting_structure": "a calculated one, made by putting other elements into a structure from the Materials Project or the Crystallography Open Database and relaxing it with the learned potential PET-OMat"}, "values": {"net_doping_per_cm3": [1e+18, 1e+19, 1e+20, 1e+21], "seebeck_coefficient_microvolt_per_K": {"300 K": [-551, -354, -173, -49], "600 K": [-647, -450, -256, -91], "900 K": [-698, -500, -304, -123]}, "seebeck_coefficient_with_scattering_by_density_of_states_microvolt_per_K": {"300 K": [-494, -298, -122, -41], "600 K": [-595, -398, -210, -75], "900 K": [-655, -457, -264, -101]}, "seebeck_coefficient_by_axis_microvolt_per_K": {"a": {"300 K": [-554, -358, -176, -49], "600 K": [-651, -453, -260, -90], "900 K": [-700, -502, -305, -122]}, "c": {"300 K": [-519, -321, -132, -41], "600 K": [-595, -397, -204, -98], "900 K": [-665, -467, -275, -150]}}, "conductivity_over_relaxation_time_1e18_per_ohm_m_s": {"300 K": [0.037, 0.37, 3.6, 32], "600 K": [0.035, 0.35, 3.4, 32], "900 K": [0.033, 0.33, 3.3, 32]}, "conductivity_over_relaxation_time_by_axis_1e18_per_ohm_m_s": {"a": {"300 K": [0.049, 0.49, 4.9, 47], "600 K": [0.048, 0.48, 4.8, 46], "900 K": [0.047, 0.47, 4.7, 45]}, "c": {"300 K": [0.011, 0.11, 0.94, 2.9], "600 K": [0.0072, 0.072, 0.65, 3.6], "900 K": [0.0056, 0.056, 0.53, 4.1]}}, "fermi_level_above_the_conduction_band_bottom_eV": {"300 K": [-0.1, -0.04, 0.04, 0.21], "600 K": [-0.26, -0.14, -0.01, 0.2], "900 K": [-0.44, -0.26, -0.07, 0.19]}, "conductivity_mass_in_electron_masses": {"300 K": [0.77, 0.77, 0.79, 0.88], "600 K": [0.82, 0.82, 0.83, 0.88], "900 K": [0.85, 0.85, 0.85, 0.89]}, "seebeck_mass_in_electron_masses": {"300 K": [1.6, 1.6, 1.6, 1.6], "600 K": [1.6, 1.6, 1.7, 1.6], "900 K": [1.6, 1.6, 1.6, 1.6]}, "highest_power_factor_over_relaxation_time_1e10_W_per_m_K2_s": {"300 K": 12, "600 K": 30, "900 K": 49}, "doping_at_that_power_factor_per_cm3": {"300 K": 3e+20, "600 K": 4e+20, "900 K": 7e+20}, "seebeck_coefficient_at_that_power_factor_microvolt_per_K": {"300 K": -115, "600 K": -143, "900 K": -154}, "gap_of_these_bands_eV": 2.74}, "ground_state": {"method": "r²SCAN", "program": "dft", "energy_above_hull_meV_per_atom": 0, "magnetic_order": "none"}, "notes_on_the_results": {"notes": ["HSE06's levels were calculated at every k-point. A rough fit to them, from r²SCAN's bands, served only to choose the first of those k-points.", "The bands have a gap of 2.74 eV, against a gap of 2.07 eV in r²SCAN with spin–orbit coupling.", "Within 0.3 eV of their bottom, the conduction bands have minima at X (2 valleys) and at Γ (one valley, 0.19 eV higher). Valleys with a barrier of under 15 meV between them count as one. Where two bands cross, the interpolation can make the crossing look like a valley.", "The sums count the calculated bands' states within 1.2 eV of the band edges, with BoltzTraP2's limit on the Fermi function's argument (fd._FD_XMAX) set to 60. For the second set, our script finds the mean squared velocity at each energy in bins of 0.005 meV, on up to eight randomly shifted k-meshes.", "BoltzTraP2 interpolated the bands from 490 k-points that symmetry leaves distinct, and misses further points near the edges by about 1 meV. The crystal's lattice planes lie up to 8.5 Å apart, so each k-point near a band edge was put on a line of 12 across the zone, at right angles to those planes. As a check, the sums were repeated with lines of half as many, and with a Fourier series that is smoother from one line to the next, each time with other random shifts. That changes the given tables of Seebeck coefficients and conductivities by 3% or less, with a coefficient's size taken as at least 86 μV/K and at most 500."]}, "run_times": {"this_property": ["r²SCAN+SOC single point with band energies, 3 runs (8 atoms, 64 k-points): from 11 s (bands at 40 k-points) to 20 s (bands at 114 k-points) on 16 vCPUs (AMD EPYC), summing to 51 s.", "r²SCAN+SOC single point with band energies, 3 runs (8 atoms, 64 k-points): from 12 s (bands at 6 k-points) to 21 s (bands at 10 k-points) on 4 vCPUs (AMD EPYC), summing to 49 s.", "Gaussian-process model of a hybrid's correction to the bands, 5 runs: 1 to 2 s each on 4 vCPUs (AMD EPYC), summing to 8 s.", "HSE06+SOC single point with band energies, 4 runs (8 atoms, 36 k-points, light settings): from 34 s to 37 s (both of those: bands at 18 k-points) on 16 vCPUs (AMD EPYC), summing to 2.4 min.", "HSE06+SOC single point with band energies, 6 runs (8 atoms, 36 k-points, light settings): from 38 s (bands at 12 k-points) to 7.7 min (bands at 119 k-points) on 16 vCPUs (Intel Xeon), summing to 26 min.", "BoltzTraP2, band interpolation and Boltzmann transport, 3 runs (8 atoms, 7 bands): from 25 s to 33 s (both of those: 490 irreducible k-points) on 4 vCPUs (AMD EPYC), summing to 88 s.", "BoltzTraP2, band interpolation and search for valleys (8 atoms, 7 bands, 251 irreducible k-points): 6 s on 4 vCPUs (AMD EPYC).", "Together these used 7.9 vCPU-hours."]}}